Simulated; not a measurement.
{"formula": "AgAlGeO4", "space_group": "I-4", "property": "surface energy and band edges", "of": {"face": "(3 0 1)", "terminations": ["O, with O at 0.94 Å beneath it as cut", "O, with O at 0.10 Å, Al at 0.60 Å and Ge at 1.01 Å beneath it as cut"]}, "method": {"name": "r²SCAN on a slab", "program": "dft"}, "notes": ["The cut isn't flat, but goes round some atoms.", "The cut breaks 4.9 Ag–O (2.40 Å) and 4.9 Al–O (1.76 Å) bonds per nm², for the two new faces together.", "The slab's two sides differ, so its energy and stress are their means, and any pair of numbers is in the order of the terminations.", "The slab is bare and stoichiometric. A learned potential (PET-OMat) chose its cut.", "The remaining notes are on the crystal's structure and ground state.", "r²SCAN puts Cu's and Ag's filled d levels too high, so such a compound's gap is typically 0.8 to 1.5 eV too narrow, and can close."], "caution": "Some of these results are doubtful; see the notes after them.", "values": {"mean_surface_energy_J_per_m2": null, "ionisation_energy_eV": null, "electron_affinity_eV": null}, "structure": {"cell": {"a": 5.059, "c": 7.82}, "sites": [["Ag", "2a", 0, 0, 0], ["Al", "2b", 0, 0, 0.5], ["Ge", "2c", 0, 0.5, 0.25], ["O", "8g", 0.1417, 0.2533, 0.3764]], "relaxed_in": "r²SCAN", "starting_structure": "a calculated one from the Alexandria database", "slab": {"atoms": 77, "thickness_A": 18.1, "surface_cell": {"a": 5.06, "b": 12.26, "gamma": 101.9}}}, "ground_state": {"method": "r²SCAN", "program": "dft", "energy_above_hull_meV_per_atom": 63, "magnetic_order": "none"}, "notes_on_the_results": {"notes": ["As cut, the slab has an electric field inside, from a polar cut or from charge that passes between its sides, and it wasn't relaxed. Another termination of this face needn't have one. Such a field tilts a slab's levels, and makes its energy depend on its thickness. So its figures are unreliable, and none is given as a value."], "on_the_method": {"known_error": "None applies, since it gives no value."}}, "run_times": {"this_property": ["The learned potential PET-OMat, first guess at the structure, which DFT may not use (7 atoms): 7 s on 4 vCPUs (AMD EPYC).", "The learned potential PET-OMat, screening and relaxations of candidate slabs, 5 runs (at most 128 atoms): from 1.7 min (1 face) to 10 min (13 faces) on 16 vCPUs (AMD EPYC), summing to 19 min.", "r²SCAN single point, 16 runs: from 10 s (28 atoms, 16 k-points, cell with vacuum) to 3.0 min (77 atoms, 55 k-points, cell with vacuum) on 16 vCPUs, summing to 13 min.", "r²SCAN single point, 10 runs: from 10 s (7 atoms, 120 k-points) to 54 s (35 atoms, 12 k-points, cell with vacuum) on 4 vCPUs (Intel Xeon), summing to 3.7 min.", "r²SCAN relaxation in a fixed cell, 7 runs (cell with vacuum): from 23 s (56 atoms, 9 k-points, 7 steps) to 62 s (42 atoms, 16 k-points, 6 steps) on 16 vCPUs, summing to 4.5 min.", "r²SCAN single point with band energies, 3 runs (cell with vacuum): from 41 s (49 atoms, 12 k-points, bands at 22 k-points) to 2.2 min (42 atoms, 16 k-points, bands at 38 k-points) on 16 vCPUs, summing to 3.9 min.", "r²SCAN single point with band energies, 2 runs (7 atoms, bands at 1 k-point): 8 s (4×4×4 k-mesh) and 11 s (5×5×5 k-mesh) on 4 vCPUs (Intel Xeon).", "HSE06 single point with band energies (7 atoms, 5×5×5 k-mesh, bands at 2 k-points): 16 s on 16 vCPUs (Intel Xeon).", "HSE06 single point, 3 runs (cell with vacuum): from 26 s (28 atoms, 9 k-points) to 45 s (35 atoms, 6 k-points) on 16 vCPUs, summing to 1.7 min.", "Together these used 12 vCPU-hours.", "These runs were for 7 cuts of its faces together."]}}